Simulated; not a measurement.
{"formula": "Fe5O2F8", "space_group": "P2_1/c", "property": "effective masses", "method": {"name": "r²SCAN+U without spin–orbit coupling or phonons, as the bare bands' conductivity masses, averaged over each edge's carriers at 300 K", "program": "The DFT code and BoltzTraP2 26.3.1"}, "notes": ["A carrier's mass is the harmonic mean over directions.", "The distance to the next band is the least at one k-point, among the states within 0.1 eV of the edge.", "A density-of-states mass is that of one band with both spins which would hold as many carriers.", "The moments are held in their order, which a real crystal may have lost at 300 K. Another order, even of nearly the same energy, can halve or double a heavy mass.", "Values are capped at 50 mₑ. A heavier mass is only rough, and the interpolation's noise can make it far too light.", "These masses can depend strongly on the U, and with the same U two codes differed by a quarter in one of our tests. Real carriers in such a crystal may hop as small polarons, which are left out.", "Coordinates of k are in the reciprocal axes of the conventional cell.", "The remaining notes are on the crystal's structure and ground state.", "In our tests on five chlorides and bromides, the gap in r²SCAN with a U was up to 1.5 eV too narrow. We have tested no fluoride, whose gap may be several eV too narrow.", "r²SCAN+U can choose the wrong magnetic order, or give one to a crystal that really has none."], "caution": "Some of these results are doubtful; see the notes after them.", "structure": {"cell": {"a": 7.841, "b": 4.675, "c": 10.768, "beta": 116.95}, "sites": [["Fe", "2a", 0, 0, 0], ["Fe", "4e", 0.1992, 0.0344, 0.7812], ["Fe", "4e", 0.3749, 0.0163, 0.5886], ["O", "4e", 0.1752, 0.2049, 0.6207], ["F", "4e", 0.0043, 0.7262, 0.683], ["F", "4e", 0.2256, 0.6741, 0.4565], ["F", "4e", 0.391, 0.1974, 0.4133], ["F", "4e", 0.4048, 0.7062, 0.278]], "relaxed_in": "r²SCAN+U (U = 2.5 eV on Fe)", "starting_structure": "a calculated one from the Alexandria database"}, "values": {"electron_mass_mₑ": 42, "electron_masses_by_direction_mₑ": {"along b": 19, "at 9° from the normal to the bc plane": "over 50", "at 9° from c": "over 50"}, "electron_density_of_states_mass_mₑ": 14, "effective_density_of_conduction_states_at_300_K_per_cm3": 1.4e+21, "conduction_bottom_at": "zone-boundary point k = (0.5, 0, 0)", "distance_to_the_next_conduction_band_of_its_spin_eV": 0.0, "distance_to_the_conduction_bottom_of_the_other_spin_eV": 1.88, "hole_mass_mₑ": 40, "hole_masses_by_direction_mₑ": {"along b": 19, "along c": 50, "normal to the bc plane": "over 50"}, "hole_density_of_states_mass_mₑ": 14, "effective_density_of_valence_states_at_300_K_per_cm3": 1.3e+21, "valence_top_at": "Γ", "distance_to_the_next_valence_band_of_its_spin_eV": 0.0, "distance_to_the_valence_top_of_the_other_spin_eV": 0.8}, "ground_state": {"method": "r²SCAN+U", "program": "dft", "energy_above_hull_meV_per_atom": 47, "magnetic_order": "ferrimagnetic"}, "notes_on_the_results": {"notes": ["Electrons, whose edge lies at the zone-boundary point k = (0.5, 0, 0): 19.2 mₑ along b, 56 at 9° from the normal to the bc plane and 500 at 9° from c, with a harmonic mean of 41.8. Their density-of-states mass, that of one band with both spins which would hold as many carriers as all their valleys do, is 14.3 mₑ. At the edge's own wavevector, the next band of its spin lies 0.02 eV higher. Among the states within 0.1 eV of the edge, that vertical distance falls to zero. The other spin's edge lies about 1.88 eV higher.", "Holes, whose edge lies at Γ: 19.3 mₑ along b, 49.9 along c and 250 normal to the bc plane, with a harmonic mean of 39.5. Their density-of-states mass, that of one band with both spins which would hold as many carriers as all their valleys do, is 13.7 mₑ. At the edge's own wavevector, the next band of its spin lies 0.05 eV lower. Among the states within 0.1 eV of the edge, that vertical distance falls to zero. The other spin's edge lies about 0.80 eV lower.", "The interpolation failed our checks on a uniform k-mesh of 144 points, so these masses are from one of 420, with any finer points near the band edges."], "on_the_method": {"known_error": "We have no test on magnets or on bands as narrow as its electrons' and holes', whose masses depend strongly on the functional and the U, and whose real carriers often hop as small polarons."}}, "run_times": {"this_property": ["r²SCAN+U single point with band energies, 13 runs (30 atoms, 120 k-points, spin-polarised): from 40 s (bands at 95 k-points) to 2.6 min (bands at 160 k-points) on 16 vCPUs, summing to 25 min.", "BoltzTraP2, band interpolation and Boltzmann transport, 2 runs (30 atoms, 18 bands): 5 s (105 irreducible k-points) and 6 s (435 irreducible k-points) on 4 vCPUs (AMD EPYC).", "Together these used 6.6 vCPU-hours."]}}